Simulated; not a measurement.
{"formula": "NbRhZn2", "space_group": "Pmmn", "property": "relaxed structure and formation energy", "method": {"name": "r²SCAN", "program": "dft", "known_error": "On alloys and other crystals with few anions or none in our tests, it missed measured formation enthalpies by 0.05 eV per atom and volumes by 1.5% on average. Its competing phases and elements may have used any of our builds. Put on one zero, their energies agreed within 0.13 meV per atom in nine of ten, but about one magnetic run in fifty ended in another state."}, "notes": ["The hull is built from a list of measured and predicted phases of these elements, in the same method. Most of those were relaxed by a learned potential and then loosely by DFT, which in a few left the potential's cell as it was.", "In our tests the cohesive energies of 22 transition metals missed by 0.4 eV per atom on average, and a compound carries its elements' errors in proportion.", "The states at the Fermi level are averaged over about 0.1 eV.", "The formation energy is relative to bcc Nb, fcc Rh and hcp Zn.", "Our list of phases has no other structure of this formula, so none was compared."], "values": {"formation_energy_eV_per_atom": -0.311, "energy_above_hull_meV_per_atom": 102, "cohesive_energy_eV_per_atom": 4.02, "band_gap_eV": 0.0, "states_at_fermi_level_per_eV_per_atom": 0.27, "unenhanced_sommerfeld_coefficient_mJ_per_K2_per_mol_of_atoms": 0.64, "density_g_per_cm3": 9.12, "volume_Å3_per_atom": 14.87, "magnetic_order": "none", "dimensions_of_bonding": 3, "is_polar": false, "nearest_neighbours_Å": {"Zn–Zn": 2.55, "Nb–Rh": 2.57}, "neighbours": {"Nb": "4 Rh (2 at 2.57 and 2 at 2.81 Å) and 8 Zn (2 at 2.69, 4 at 2.86 and 2 at 3.02 Å) [anticuboctahedron]", "Rh": "4 Nb (2 at 2.57 and 2 at 2.81 Å) and 8 Zn (2 at 2.62, 4 at 2.74 and 2 at 3.02 Å) [anticuboctahedron]", "Zn": "4 Zn (2 at 2.55, 1 at 2.70 and 1 at 2.87 Å), 4 Rh (1 at 2.62, 2 at 2.74 and 1 at 3.02 Å) and 4 Nb (1 at 2.69, 2 at 2.86 and 1 at 3.02 Å) [anticuboctahedron]"}, "shortest_distances_of_other_pairs_Å": {"Nb–Nb": 3.66, "Rh–Rh": 3.96}, "lowest_mixture_of_other_formulas": [{"formula": "NbZn2", "space_group": "P6_3/mmc", "share_of_atoms": 0.5, "formation_energy_eV_per_atom": -0.232, "structure_is_from": "the Materials Project"}, {"formula": "NbRh4Zn3", "space_group": "P4/mmm", "share_of_atoms": 0.333, "formation_energy_eV_per_atom": -0.595, "structure_is_from": "Alexandria"}, {"formula": "NbRh2Zn", "space_group": "I4/mmm", "share_of_atoms": 0.167, "formation_energy_eV_per_atom": -0.595, "structure_is_from": "OQMD"}], "energy_above_that_mixture_meV_per_atom": 102}, "structure": {"origin_choice": 2, "cell": {"a": 4.329, "b": 5.563, "c": 4.94}, "sites": [["Nb", "2a", 0.25, 0.25, 0.0988], ["Rh", "2b", 0.25, 0.75, 0.1829], ["Zn", "4e", 0.25, 0.5076, 0.6369]], "relaxed_in": "r²SCAN", "before_relaxation": {"source": "a calculated one from the Alexandria database", "space_group": "Pmmn", "origin_choice": 2, "cell": {"a": 4.393, "b": 5.648, "c": 4.924}, "sites": [["Nb", "2a", 0.25, 0.25, 0.1056], ["Rh", "2b", 0.25, 0.75, 0.179], ["Zn", "4e", 0.25, 0.5073, 0.6405]]}}, "notes_on_the_results": {"notes": ["DFT reaches this structure both by itself and after a learned potential has taken the relaxation's first steps. No distortion of lower symmetry was looked for, except any that an order of spins or orbitals brings, so the crystal may be unstable against one.", "No lower state came from starting with parallel or opposed spins.", "Its electrons could fill whole bands, but these overlap the next by at least 0.88 eV."]}, "run_times": {"relaxation_and_ground_state": ["The learned potential PET-MAD, first guess at the structure, which DFT may not use (8 atoms): 13 s on 4 vCPUs (Intel Xeon).", "r²SCAN single point, 9 runs (8 atoms): from 8 s (72 k-points, spin-polarised) to 31 s (672 k-points) on 4 vCPUs (Intel Xeon), summing to 2.6 min.", "r²SCAN single point, 4 runs (16 atoms, spin-polarised, light settings): from 9 s to 16 s (both of those: 140 k-points) on 16 vCPUs, summing to 49 s.", "r²SCAN relaxation, 3 runs (8 atoms): from 8 s (336 k-points, 4 steps) to 18 s (672 k-points, 6 steps) on 16 vCPUs (Intel Xeon), summing to 39 s.", "r²SCAN relaxation (8 atoms, 120 k-points, 6 steps): 19 s on 4 vCPUs (Intel Xeon).", "r²SCAN single point with band energies (8 atoms, 360 k-points, bands at 320 k-points): 8 s on 16 vCPUs (Intel Xeon).", "Together these used 38 vCPU-minutes."]}}